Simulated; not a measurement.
{"formula": "YbYSe3", "space_group": "Cmcm", "property": "electric field gradients and quadrupole couplings", "method": {"name": "r²SCAN+rVV10", "program": "dft", "known_error": "In our tests on 74 crystals, none a known magnet or with a U, 83 quadrupole couplings lay typically 10% from the measured ones, but small ones can be far off, and in four salts with nearly degenerate d orbitals Fe's Mössbauer splittings were mostly 1.6 to 3 times too large."}, "notes": ["The gradients are for atoms at rest. Vzz is the tensor's principal value of largest size. A site's number counts its element's sites in the structure's order.", "Spin–orbit coupling is left out, which can move the gradients at and beside Yb. In our tests it moved some heavy elements' by next to nothing, and Bi's in Bi₂Se₃ by over half.", "The gradients are those of the magnetic state, whose order, uneven filling of the orbitals or slight distortion can give a site a gradient or an asymmetry that the structure's symmetry forbids. Where it makes a site's atoms differ, the largest is given.", "The remaining notes are on the crystal's structure and ground state.", "r²SCAN binds trivalent Yb too weakly, by about 0.6 eV for each Yb atom beyond its usual error, and divalent YbCl₂ by 0.4, in our tests against measurement. It also puts Yb's filled 4f levels too high, which narrows the gap of a compound of divalent Yb or closes it.", "r²SCAN+rVV10 can give a metal moments that are too large, or that the real one lacks, and can choose the wrong order."], "caution": "Some of these results are doubtful; see the notes after them.", "structure": {"cell": {"a": 3.933, "b": 12.991, "c": 9.837}, "sites": [["Yb", "4a", 0, 0, 0], ["Y", "4c", 0, 0.2501, 0.25], ["Se", "4c", 0, 0.9063, 0.25], ["Se", "8f", 0, 0.3531, 0.5706]], "relaxed_in": "r²SCAN+rVV10", "starting_structure": "a guess, made by putting other elements into another crystal's structure, and relaxing or resizing it with learned potentials"}, "values": {"sites": {"Yb": {"Vzz_1e21_V_per_m2": null}, "Y": {"Vzz_1e21_V_per_m2": -5.4, "asymmetry": 0.98}, "Se1": {"Vzz_1e21_V_per_m2": -3.17, "asymmetry": 0.56, "Vzz_axis": "along a"}, "Se2": {"Vzz_1e21_V_per_m2": 3.58, "asymmetry": 0.12, "Vzz_axis": "at 87° to its shortest bond (to Yb)"}}}, "ground_state": {"method": "r²SCAN+rVV10", "program": "dft", "energy_above_hull_meV_per_atom": 49, "magnetic_order": "antiferromagnetic"}, "notes_on_the_results": {"notes": ["In 10²¹ V/m², Vzz comes out as +5.9 (asymmetry 0.12) at Yb. That isn't given as a value, since the f shell may be partly filled, and this calculation can't be relied on for which of its orbitals are filled.", "By Löwdin's projections, Se1's p orbital along the axis of Vzz holds 1.56 electrons, and the two across it 1.55 each on average; Se2's p orbital along the axis of Vzz holds 1.53 electrons, and the two across it 1.56 each on average. These counts move charge from anions to cations, so they compare only between sites with like neighbours, and to about 0.03 electron. In our tests an imbalance of under 0.2 electron followed the gradient poorly.", "At Y, a coarser mesh of k-points may change the gradient by up to a quarter, or by 0.04 × 10²¹ V/m² where it is small.", "Where the asymmetry is near 1, Vzz's sign and axis say little.", "The remaining notes are on the crystal's structure and ground state.", "With an open 4f shell on Yb, the crystal may really have a gap: in our tests r²SCAN left none in NaYbS₂, to which HSE06 gave 2.2 eV.", "Spin–orbit coupling takes the ground state's density of states at the Fermi level from 0.36 to 0.49 per eV per atom."]}, "run_times": {"this_property": ["r²SCAN+rVV10 single point with electric field gradients, 2 runs (20 atoms, spin-polarised): 5.2 min (180 k-points) and 8.3 min (400 k-points) on 16 vCPUs (Intel Xeon).", "r²SCAN+rVV10 single point (20 atoms, 240 k-points, spin-polarised): 7.4 min on 16 vCPUs (Intel Xeon).", "Together these used 5.6 vCPU-hours."]}}